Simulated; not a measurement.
{"formula": "Ba2ZrS4", "space_group": "I4/mmm", "property": "the band gap in LAK, TASK, mTASK or HLE17, semilocal stand-ins for a hybrid", "method": {"name": "a meta-GGA made for gaps, starting from the crystal as relaxed in r²SCAN+rVV10", "program": "VASP 6.6.1", "settings": {"functional": "TASK"}, "run_in": "TASK", "in_general": "Each meta-GGA is self-consistent on the ground state's structure and magnetic order, without spin–orbit coupling. Against measured gaps, our mean signed errors for s–p semiconductors and for insulators over 4.5 eV were: TASK +0.1 and −0.5 eV, mTASK +0.4 and +0.5, LAK −0.2 and −2.4, HLE17 −0.3 and −1.7, and r²SCAN −0.6 and −2.5. All were low for oxides with empty d shells, and TASK averaged −0.7 in oxides and fluorides. VASP gives the levels, and our own scripts find the band edges. Any check in GPAW calls Libxc through a wrapper of our own for LAK and HLE17, and makes some of its PAW files afresh."}, "structure": {"cell": {"a": 4.959, "c": 15.761}, "sites": [["Ba", "4e", 0, 0, 0.3582], ["Zr", "2a", 0, 0, 0], ["S", "4c", 0, 0.5, 0], ["S", "4e", 0, 0, 0.1636]], "relaxed_in": "r²SCAN+rVV10", "starting_structure": "a calculated one from the Materials Project"}, "values": {"band_gap_in_TASK_in_eV": 1.33, "excess_of_the_least_direct_gap_over_the_band_gap_in_TASK_in_eV": 0.12}, "notes_on_the_results": {"notes": ["Band gap in TASK, by VASP, on the structure that r²SCAN+rVV10 gave: 1.33 eV, indirect, from the zone-boundary point k = (0.5, 0.5, 0) to Γ. The least direct gap is 1.45 eV, at Γ. Here k is in the reciprocal axes of the conventional cell.", "Band gap in r²SCAN+rVV10 itself, by our DFT code in the ground state: 0.89 eV, indirect, from the zone-boundary point k = (0.5, 0.5, 0) to Γ."]}, "run_times": {"this_calculation": ["VASP, TASK ground state and band-edge search (7 atoms, 100 k-points): 5.0 min on 16 vCPUs (AMD EPYC)."]}}